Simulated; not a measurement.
{"formula": "CuInAl4S8", "space_group": "R3m", "property": "dielectric response", "method": {"name": "r²SCAN perturbation theory, at 0 K", "program": "dft", "known_error": "In our tests against measurements, in r²SCAN, electronic permittivities over 5, in transition metals' compounds, were typically 16% too high (12 crystals), and static ones under 20 in those compounds were 13% off (10, mostly measured at room temperature)."}, "notes": ["In our tests on crystals that have gaps under 1.5 eV and no Pb or Bi, the electronic permittivity was up to 40% off.", "Our six compounds of Cu had electronic permittivities 15 to 38% too high.", "The indices and the reflectance, at normal incidence, hold well below the gap and above the vibrations, and the polarisability is by Clausius and Mossotti's relation. A single permittivity is a mean over directions, and the single index and the reflectance follow from the mean electronic permittivity. The principal indices are listed lowest first, and the birefringence is their spread.", "Tensors have x along a and y in the plane of a and b, and a Born tensor is that of the atom at its site's listed position, with a row for each direction of the field. An element's sites are numbered in the structure's order.", "The listed frequencies are harmonic, at Γ and transverse, with each degenerate set given once. Stability away from Γ wasn't calculated.", "The static permittivity is for a cell that keeps its shape, so it leaves out any part from a piezoelectric strain.", "The remaining notes are on the crystal's structure and ground state.", "r²SCAN puts Cu's and Ag's filled d levels too high, so such a compound's gap is typically 0.6 to 1.1 eV too narrow, and can close."], "caution": "Some of these results are doubtful; see the notes after them.", "values": {"static_permittivity": 11.4, "electronic_permittivity": 6.36, "ionic_permittivity": 5.08, "refractive_index": 2.52, "principal_refractive_indices": [2.514, 2.514, 2.535], "birefringence": 0.021, "reflectance_below_the_gap": 0.187, "electronic_polarisability_Å3_per_formula_unit": 39.6, "static_permittivity_tensor": [[11.4, 0, 0], [0, 11.4, 0], [0, 0, 11.4]], "electronic_permittivity_tensor": [[6.32, 0, 0], [0, 6.32, 0], [0, 0, 6.43]], "born_charges_e": [{"site": "Cu", "mean": 0.54, "tensor": [[0.48, 0, 0], [0, 0.48, 0], [0, 0, 0.66]]}, {"site": "In", "mean": 3.36, "tensor": [[3.06, 0, 0], [0, 3.06, 0], [0, 0, 3.97]]}, {"site": "Al1", "mean": 3.13, "tensor": [[3.11, 0, 0], [0, 3.11, 0], [0, 0, 3.15]]}, {"site": "Al2", "mean": 3.11, "tensor": [[3.39, -0.28, -0.2], [-0.28, 3.07, 0.12], [-0.23, 0.13, 2.88]]}, {"site": "S1", "mean": -1.88, "tensor": [[-1.88, 0, 0], [0, -1.88, 0], [0, 0, -1.89]]}, {"site": "S2", "mean": -2.2, "tensor": [[-1.83, 0, 0], [0, -1.83, 0], [0, 0, -2.95]]}, {"site": "S3", "mean": -2.21, "tensor": [[-2.57, 0.4, 0.39], [0.4, -2.11, -0.22], [0.3, -0.18, -1.96]]}, {"site": "S4", "mean": -1.89, "tensor": [[-1.84, -0.05, -0.05], [-0.05, -1.9, 0.03], [0.03, -0.02, -1.91]]}], "infrared_active_frequencies_cm-1": [84, 97, 119, 143, 159, 170, 210, 214, 228, 251, 270, 286, 304, 324, 333, 341, 344, 362, 375, 388, 422, 424, 427], "permittivity_that_each_adds": [0.05, 0.0, 0.03, 0.19, 0.13, 0.1, 0.0, 0.06, 0.0, 0.32, 0.68, 0.11, 1.0, 0.08, 0.02, 0.41, 0.37, 0.16, 1.1, 0.13, 0.0, 0.05, 0.06], "other_optical_frequencies_cm-1": [125, 198, 314], "highest_polar_longitudinal_frequency_cm-1": 459}, "structure": {"cell": {"a": 7.128, "c": 17.661}, "sites": [["Cu", "3a", 0, 0, 0], ["In", "3a", 0, 0, 0.3699], ["Al", "3a", 0, 0, 0.7504], ["Al", "9b", 0.1571, 0.8429, 0.21], ["S", "3a", 0, 0, 0.1311], ["S", "3a", 0, 0, 0.6179], ["S", "9b", 0.1605, 0.8395, 0.4658], ["S", "9b", 0.1705, 0.8295, 0.9499]], "relaxed_in": "r²SCAN", "starting_structure": "a calculated one from the Materials Project"}, "ground_state": {"method": "r²SCAN", "program": "dft", "energy_above_hull_meV_per_atom": 29, "magnetic_order": "none"}, "notes_on_the_results": {"notes": ["The k-mesh may be coarse for the vibrations. It wasn't refined further, since a small error in their forces would change the static permittivity by under 4%.", "The least direct gap is only 1.34 eV in r²SCAN, whose gaps are usually too narrow, so the electronic permittivity and the figures that grow with it may be too large. In our tests r²SCAN's ε∞ was 7% above measurement in GaAs, but 29% in Cu₂O, whose band edge has d states.", "Of the 5.08 that the ions add to the mean permittivity, 1.10 comes from the vibration at 375 cm⁻¹ (kinetic energy 51% Al and 49% S), 1.00 from that at 304 cm⁻¹ (56% S and 41% Al) and 0.68 from that at 270 cm⁻¹ (69% S, 17% In and 13% Al). The lowest vibration that adds 0.1 or more is at 143 cm⁻¹ (41% S, 24% Al, 22% In and 12% Cu), and adds 0.19. The polar vibrations' mean frequency, weighted by what each adds and taken over inverse squares, is 278 cm⁻¹. That leaves out those under 143 cm⁻¹, which together add only 0.09.", "The lowest optical vibration's kinetic energy is 55% In, 23% S and 18% Al, and the highest one's 74% Al and 26% S."]}, "run_times": {"this_property": ["r²SCAN DFPT Γ-point phonons, permittivity and Born charges with their ground state (14 atoms, 108 k-points, further k-points of its own for the field's response): 25 s on 16 vCPUs (AMD EPYC)."]}}